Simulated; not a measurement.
{"formula": "Sb2TeSe2", "space_group": "Pnma", "property": "Mössbauer parameters", "of": {"nucleus": "121Sb"}, "method": {"name": "r²SCAN+rVV10", "program": "dft", "known_error": "In our tests its isomer shifts missed 16 measured ones by 0.5 mm/s on average, and its quadrupole couplings missed 83 measured ones of various elements, three of them Sb's, by 10% in the median."}, "notes": ["The parameters are for atoms at rest. Velocities are for the γ ray of 37.13 keV. The coupling is eQVzz, for the ground level's tabulated quadrupole moment Q of −543 mb (Stone, IAEA, INDC(NDS)-0833, 2021). A site's number counts its element's sites in the structure's order.", "The isomer shift is against InSb, from the density at the nucleus by a straight line that is fitted to the measured shifts of 16 sites. In our tests that line put InSb itself at +0.47 mm/s, and not at zero. How well it ranks similar crystals hasn't been tested.", "Spin–orbit coupling is left out, which can move the gradients at and beside Sb and Te. In our tests it moved some heavy elements' by next to nothing, and Bi's in Bi₂Se₃ by over half.", "The remaining notes are on the crystal's structure and ground state.", "Without spin–orbit coupling, a narrow gap in r²SCAN+rVV10 of a compound of Sb, Te, Hg or Tl can be too wide as well as too narrow."], "caution": "The crystal's structure or ground state is in some doubt; see the notes after the results.", "structure": {"cell": {"a": 8.672, "b": 5.703, "c": 12.73}, "sites": [["Sb", "4c", 0.1565, 0.25, 0.094], ["Sb", "4c", 0.1473, 0.25, 0.7719], ["Te", "4c", 0.3723, 0.25, 0.9305], ["Se", "4c", 0.3705, 0.25, 0.2387], ["Se", "4c", 0.399, 0.25, 0.5992]], "relaxed_in": "r²SCAN+rVV10", "starting_structure": "a calculated one from the Alexandria database"}, "values": {"sites": {"Sb1": {"isomer_shift_mm_per_s": -5.28, "quadrupole_coupling_mm_per_s": 5.71, "Vzz_1e21_V_per_m2": -13.0, "asymmetry": 0.66, "Vzz_axis": "at 62° to its shortest bond (to Se)"}, "Sb2": {"isomer_shift_mm_per_s": -5.57, "quadrupole_coupling_mm_per_s": 8.39, "Vzz_1e21_V_per_m2": -19.1, "asymmetry": 0.14, "Vzz_axis": "at 84° to its shortest bond (to Se)"}}, "mean_isomer_shift_mm_per_s": -5.43}, "ground_state": {"method": "r²SCAN+rVV10", "program": "dft", "energy_above_hull_meV_per_atom": 92, "magnetic_order": "none"}, "notes_on_the_results": {"notes": ["By Löwdin's projections, Sb1's valence shell holds 1.86 s and 2.62 p electrons, of which the p orbital along the axis of Vzz holds 0.94 electrons, and the two across it 0.84 each on average; Sb2's valence shell holds 1.87 s and 2.63 p electrons, of which the p orbital along the axis of Vzz holds 0.98 electrons, and the two across it 0.82 each on average. These counts move charge from anions to cations, so they compare only between sites with like neighbours, and to about 0.03 electron. In our tests an imbalance of under 0.2 electron followed the gradient poorly. In a few test crystals an s electron was worth about −19 mm/s of shift, and a p electron +1.", "The remaining notes are on the crystal's structure and ground state.", "Another structure of this formula, one from the Materials Project in space group R3m, whose strongest bonds, judged by their lengths, form layers, lies 83 meV per atom below the crystal.", "The ground state's band edges weren't searched for again with spin–orbit coupling, so its gap with that may be too wide."]}, "run_times": {"this_property": ["r²SCAN+rVV10 single point with electric field gradients (20 atoms, 60 k-points): 23 s on 16 vCPUs (AMD EPYC).", "r²SCAN+rVV10 single point (20 atoms, 60 k-points): 21 s on 16 vCPUs (AMD EPYC).", "Together these used 12 vCPU-minutes."]}}